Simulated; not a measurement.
{"formula": "Na2Ba6Ru2V2O17", "space_group": "P6_3/mmc", "property": "orbital make-up of the electronic states", "method": {"name": "r²SCAN, with Löwdin's projections of the states", "program": "our DFT code", "known_error": "In our tests on 61 crystals, our DFT code and VASP agreed within 0.05 eV on a centre and 1 point on a share nine times in ten, but another choice of orbitals often changes a share by 10 to 60% of itself, and typically moves a centre by 0.1 eV, or by 0.3 for an early metal's d and 0.7 for a metal's p."}, "notes": ["Our DFT code projects the states on free atoms' orbitals, made orthogonal by Löwdin's method, and our own script averages over energy, so counts and shares are approximate.", "A shell's centre is the mean energy of the middle 80% of its filled states, over all its element's atoms, and its marks are the means around their 10% and 90% points. Its count includes its share of the bonds, so a formally empty shell has one too.", "What a shell has below the lowest energy that is counted, as in the 2s bands of N, O and F, is left out, so its count can be short.", "Energies are from the valence-band top, and states are counted down to −12 eV, or −17 for Ba 5p. A shell may have gaps between its marks, so its centre is a mean and needn't be a level. Weight in a distant band can pull a mark far out, and the centre too.", "The shares of the highest filled and the lowest empty state are means over any states that are degenerate with them. Those within 0.3 eV can differ, since a flatter band nearby can outweigh that state.", "The rest of the states lies in shells that aren't named, such as most elements' outer s, or in no orbital, as between the atoms. Most metals' empty p shells aren't projected on, so their neighbours' counts and shares take in part of that weight.", "The empty d shell of Ba is projected on for the shares, and not for the counts.", "The d shell of Ba is wide enough to take in part of the neighbours' states, so its weight in the filled states can be too high.", "These states are calculated without spin–orbit coupling, which would split Ba 5p.", "The remaining notes are on the crystal's structure and ground state.", "r²SCAN can choose the wrong magnetic order, or give one to a crystal that really has none."], "caution": "The crystal's structure or ground state is in some doubt; see the notes after the results.", "structure": {"cell": {"a": 5.848, "c": 29.7}, "sites": [["Na", "4e", 0, 0, 0.1244], ["Ba", "2a", 0, 0, 0], ["Ba", "2b", 0, 0, 0.25], ["Ba", "4f", "1/3", "2/3", 0.0929], ["Ba", "4f", "1/3", "2/3", 0.6793], ["Ru", "4f", "1/3", "2/3", 0.2047], ["V", "4f", "1/3", "2/3", 0.5524], ["O", "4f", "1/3", "2/3", 0.0046], ["O", "6h", 0.4874, 0.9748, 0.25], ["O", "12k", 0.1753, 0.3506, 0.5731], ["O", "12k", 0.1776, 0.3552, 0.1704]], "relaxed_in": "r²SCAN", "starting_structure": "a calculated one from the Materials Project"}, "values": {"filled_shells": {"Ba 5p": {"electrons_per_atom": 5.9, "centre_eV": -11.52, "lower_mark_eV": -11.8, "upper_mark_eV": -10.6}, "Ru 4d": {"electrons_per_atom": 5.6, "centre_eV": -4.11, "lower_mark_eV": -5.7, "upper_mark_eV": -0.1}, "V 3d": {"electrons_per_atom": 3.0, "centre_eV": -4.15, "lower_mark_eV": -4.5, "upper_mark_eV": -3.7}, "O 2p": {"electrons_per_atom": 5.0, "centre_eV": -2.84, "lower_mark_eV": -4.8, "upper_mark_eV": -1.2}}, "shares_within_0.3_eV_of_the_valence_band_top_percent": {"O 2p": 52, "Ru 4d": 40, "Ba 5d": 4, "the rest": 3}, "shares_within_0.3_eV_of_the_conduction_band_bottom_percent": {"Ru 4d": 60, "O 2p": 32, "Ba 5d": 5, "the rest": 3}, "shares_of_the_highest_filled_state_percent": {"O 2p": 54, "Ru 4d": 39, "Ba 5d": 3, "the rest": 3}, "shares_of_the_lowest_empty_state_percent": {"Ru 4d": 62, "O 2p": 28, "Ba 5d": 6, "the rest": 3}}, "ground_state": {"method": "r²SCAN", "program": "our DFT code", "energy_above_hull_meV_per_atom": 0, "magnetic_order": "antiferromagnetic"}, "notes_on_the_results": {"notes": ["The highest energy at which Ba 5p holds most of the states is −11.04 eV, and the next band begins 5.15 eV above that.", "The remaining notes are on the crystal's structure and ground state.", "Without a U, the gap in r²SCAN of a compound with moments on an open d shell can be several times too narrow.", "The ground state leaves out spin–orbit coupling, which is strong on Ru, and can change or remove the moments, and with them the order and any gap."]}, "run_times": {"this_property": ["Our DFT code, r²SCAN single point with density of states, 2 runs (116 atoms, 45 k-points, 180-point k-mesh for the density of states, spin-polarised): 45 to 46 min each on 16 vCPUs (AMD EPYC).", "Of these, the runs added for the analysis of the shells (methods run: r²SCAN) used 12 vCPU-hours.", "Of these, the runs added for the analysis of the band edges (methods run: r²SCAN) used 12 vCPU-hours.", "A calculation may also rest on runs that weren't added for it."]}}